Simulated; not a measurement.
{"step": "Ti(CH3)2Cp2* → Ti(CH2)(CH3)Cp2* + H*", "covered_by": "(Cp)*, 5 in the cell, or 2.8 a nm²", "abbreviations": {"Cp": "cyclopentadienyl, C5H5"}, "face": "C54-TiSi₂(111)", "about": "Part of a network of reactions for the thermal atomic layer deposition of TiSi2 on itself. The slab was cut from the crystal at rev-vdW-DF2's lattice (a = 4.805, b = 8.267, c = 8.541 Å), and is 6.9 Å thick, with its lowest 42% of atoms held and Si outermost. In rev-vdW-DF2 it had the lowest surface energy of 26 endings of 9 low-index faces that aren't polar, each in its smallest cell, at chemical potentials midway between those of the film's equilibria with its two neighbouring solids. In rev-vdW-DF2's tests of this slab with Cl, CO and an adatom, a finer k-mesh than the energies' moved an energy of adsorption by up to 0.01 eV (1.1%), a wider cell (where the site was the same) by 0.006 eV (0.5%), and more held layers by 0.04 eV (3.5%), where the percentages are of those energies' mean size. The film is taken to be this form of the crystal, though it may grow in another, or be amorphous.", "method": "Plane-wave PAW DFT in our DFT code. rev-vdW-DF2 made the structures and vibrations, from starts that learned potentials proposed, and r²SCAN+rVV10, optB88-vdW and RPBE are single points on those structures. optB88-vdW is close kin to rev-vdW-DF2, so their agreement shows little. RPBE has no dispersion, so it binds large fragments too weakly, to the slab and to each other. A star marks what is adsorbed. Energies are electronic, with no zero-point energy unless they say so. PET-MAD ran with D3 dispersion. The slab is Ti32Si64, with its lowest 40 atoms held, in a cell of 1.82 nm² by 27.5 Å, with a dipole correction. Its k-mesh is 2×2 shifted for structures and 2×2 shifted for energies, which are extrapolated from a Gaussian smearing of 0.2 eV. Each energy had a search for lower electronic states. rev-vdW-DF2's also tested for a magnet, and the other methods have spin only where it found one. In a bond or a structure the slab's atoms are marked (s) and the layer's (l), and z is from the slab's highest atom under the layer alone. Atoms count as bonded within 1.22 times the sum of their covalent radii plus 0.1 Å, and hollows of different stacking aren't told apart. Wavenumbers are with the slab held still, so by the reduced mass the stretch of a bond to one of its atoms is too low, by up to about half where that atom is much the lighter. The layer is held still too, so the stretch of a heavy atom's bond to one of its light atoms can be several times too low. The layer's copies are spectators, and whatever the equation names is added to them. Every structure has that same count, which stay whole on the slab but are arranged anew, and its energy is taken against the layer alone, as its own search arranged it, which needn't be the lowest way. What is added can squeeze the spectators into the rest of a small cell, which can cost more than on a wide face at this coverage. Only a metal atom that is added, bare or in a complex, may bond to spectators, and not if one of its ligands is their like. Any other bond to one counts as another species, and so as another step. Whether such a layer would form, or last at a process's temperature, isn't tested here. Each reactant and product is at its lowest found, in a cell of its own with the whole layer. But Ti(CH3)2Cp2* was sought by landing the free molecule, so a lower form may lie behind a barrier. A path may pass through such a form, and the values still count from the given one.", "the_layer_alone_in_rev-vdW-DF2": {"copies_by_their_bonds": {"C to 1 Si": 5}}, "search": "The learned potential PET-MAD began 18 scans and 40 guesses with the bonds half made, tried tops in 112 further arrangements of the spectators, and refined the lowest. DFT tried 2 of its lowest paths, and a lower one may exist. Moves between sites, of the spectators too, are taken to be faster than the step.", "known_errors": ["Against 15 barriers of small molecules on Ru, Rh, Ir and NiAl, derived from measurements (three are those of functionals that match molecular beams, one of them RPBE), the mean absolute error was 0.41 eV (46% of the mean size) in rev-vdW-DF2, 0.50 (55%) in r²SCAN+rVV10, 0.35 (39%) in optB88-vdW and 0.16 (18%) in RPBE. On average rev-vdW-DF2 put the 7 from the gas 0.56 eV (77%) too low, the 5 splittings on the surface 0.29 eV (31%) too low and the 3 recombinations 0.28 eV (22%) too high. In rev-vdW-DF2, 29 differences between them of over 0.2 eV (0.87 on average) were 58% off, and 86% had the right sign. So rev-vdW-DF2 missed our pass mark (0.2 eV and 25%, with differences under 50% off and 85% right in sign). RPBE met it. Trends between faces are barely tested. No measured case had a halogen, a precursor or a large ligand, or was on Mo or a silicide.", "In all 26 whole reactions that were checked against tabulated enthalpies (of metal halides, carbonyls and RuO₄), all four methods put the way from the gaseous precursor to the film too far uphill, by a mean 1.6 to 1.9 eV a molecule (47% to 57% of the mean size). Their spread doesn't show this error, and how it's shared among the steps is unknown.", "That check is of clean faces. Among spectators only two values were checked, water's binding among O on Ru and CO's barrier to burning among O on Rh (with 0.44 of a layer, against the measured 0.5), and the mean absolute error was 0.18 eV (20% of the mean size) in rev-vdW-DF2, 0.33 (37%) in r²SCAN+rVV10, 0.18 (21%) in optB88-vdW and 0.27 (30%) in RPBE. These are too few for a pass.", "A lower arrangement may exist. A fragment that is no step's reactant has seldom had such a start.", "Of 161 random states and tops on covered faces, a search twice as long from another seed found one lower by over 0.1 eV for 29 (18%), by 1.12 eV at most, and only a higher one for 25. It found one for 1 of the 2 that had none.", "In 14 random cases with no spin in the narrower cells, VASP's r²SCAN+rVV10 gave the saddles' heights over their two ends within 0.008 eV of this program's on average (1.0% of their mean size), and 0.04 eV at worst."], "outcome": "The top is a saddle that was converged on DFT's forces, with a negative curvature along its mode. DFT relaxations from its two sides gave the structures before and after it. Those could stop at 0.05 eV/Å, so either may be a shelf and no true minimum.", "top_above_the_reactants_eV": {"covered": {"rev-vdW-DF2": 1.04, "r²SCAN+rVV10": 1.11, "optB88-vdW": 1.07, "RPBE": 1.65, "range": "0.61 eV, 50% of their mean size (0.07 eV without RPBE)"}, "clean": {"rev-vdW-DF2": 0.48, "r²SCAN+rVV10": 0.47, "optB88-vdW": 0.63, "RPBE": 0.82}}, "top_above_the_free_molecule_eV": {"covered": {"rev-vdW-DF2": 0.29, "r²SCAN+rVV10": 0.26, "optB88-vdW": 0.11, "RPBE": 2.49, "range": "2.38 eV, 302% of their mean size (0.18 eV without RPBE)", "signs": "agree"}, "clean": {"rev-vdW-DF2": -0.19, "r²SCAN+rVV10": -0.23, "optB88-vdW": -0.18, "RPBE": 1.18}}, "rise_of_the_top_from_the_clean_face_eV": {"rev-vdW-DF2": 0.49, "r²SCAN+rVV10": 0.49, "optB88-vdW": 0.29, "RPBE": 1.31, "range": "1.02 eV, 158% of their mean size (0.20 eV without RPBE)", "signs": "agree"}, "rates": {"about": "By transition-state theory, at kT/h over the highest in free energy of the top and the two sides, with no tunnelling, diffusion or count of equivalent paths. Where two fragments meet, a constant is per site, and is to be multiplied by both coverages. The adsorbate's atoms vibrate harmonically on a rigid slab, with imaginary modes and those under 50 cm⁻¹ raised to that, which understates the entropy of what is loosely bound. They leave out the layer's own vibrations and the entropy of its arrangements. The products apart have no energy here, so no rise to them is counted.", "°C": [200, 300, 400], "forward": {"rev-vdW-DF2_zero_point_change_to_the_top_eV": -0.1, "rev-vdW-DF2_prefactor_over_the_top_at_300_°C_per_s": "2.3e+11", "log10_rate_constant_per_s": {"rev-vdW-DF2": [1.3, 3.0, 4.3], "r²SCAN+rVV10": [0.6, 2.5, 3.8], "optB88-vdW": [1.0, 2.8, 4.1], "RPBE": [-5.1, -2.3, -0.2], "range": [6.4, 5.3, 4.5], "range_without_RPBE": [0.7, 0.5, 0.5]}}, "from_the_gas": {"about": "Of an ideal gas that is trapped at every collision, and then either leaves or takes this step, on 15 sites a nm². It assumes a free way to where the path begins, which may be a ready hole in the layer, so the real chance may be orders of magnitude lower.", "collisions_per_site_and_s_at_10_Pa": [5600.0, 5100.0, 4700.0], "log10_chance_per_collision_if_the_way_in_is_free": {"rev-vdW-DF2": [-8.6, -8.1, -7.7], "r²SCAN+rVV10": [-8.2, -7.7, -7.4], "optB88-vdW": [-6.7, -6.5, -6.3], "RPBE": [-32.0, -27.4, -24.1], "range": [25.3, 20.9, 17.8], "range_without_RPBE": [1.9, 1.6, 1.4]}}}, "in_rev-vdW-DF2": {"apart": {"Ti(CH3)2Cp2*": "it lies clear of the slab"}, "along_the_path": {"before": {"eV_against_the_top_on_the_structures_mesh": -0.34, "parting_C6–H9_Å": 1.14, "bonded": "C to 1 Si and 1 Ti; H to 1 Ti"}, "top": {"eV_against_the_top_on_the_structures_mesh": 0.0, "parting_C6–H9_Å": 1.49, "bonded": "C to 1 Si and 1 Ti; H to 1 Ti"}, "after": {"eV_against_the_top_on_the_structures_mesh": -0.79, "parting_C6–H9_Å": 3.01, "bonded": "C to 1 Si and 1 Ti; H to 1 Si and 1 Ti"}}, "at_the_top": {"bonds_to_the_slab_Å": {"C6–Si(s)": [1.9], "C6–Ti(s)": [2.38], "H9–Ti(s)": [1.83]}, "own_bonds_Å": {"Ti1–C2": 2.21, "Ti1–C6": 2.4, "Ti1–C10": 2.43, "Ti1–C12": 2.44, "C10–C12": 1.42, "Ti1–C14": 2.4, "C12–C14": 1.42, "Ti1–C16": 2.36, "C14–C16": 1.42, "Ti1–C18": 2.38, "C10–C18": 1.42, "C16–C18": 1.42, "Ti1–C20": 2.38, "Ti1–C22": 2.39, "C20–C22": 1.42, "Ti1–C24": 2.37, "C22–C24": 1.41, "Ti1–C26": 2.39, "C24–C26": 1.42, "Ti1–C28": 2.4, "C20–C28": 1.42, "C26–C28": 1.41}, "bader_charge_e": -0.67, "bader_charges_e": {"Ti1": 1.64, "C2": -0.35, "C6": -1.06, "C10": -0.15, "C12": -0.14, "C14": -0.11, "C16": -0.14, "C18": -0.14, "C20": -0.14, "C22": -0.12, "C24": -0.16, "C26": -0.16, "C28": -0.1}, "work_function_eV": {"the_layer_alone": 4.34, "with_it": 3.8}, "wavenumbers_cm-1": "1075i 45 54 64 66 85 97 105 136 197 204 236 243 261 276 279 307 320 342 378 398 449 458 553 588 593 598 599 607 663 701 796 806 807 815 824 829 831 831 834 838 869 897 909 910 922 1005 1010 1012 1020 1048 1049 1058 1060 1067 1129 1131 1134 1246 1257 1292 1363 1365 1369 1371 1406 1410 1424 1427 1433 1437 1574 2884 2913 2988 3012 3014 3096 3100 3115 3126 3132 3137 3146 3152 3158 3164", "to_the_nearest_spectators_Å": ["H27–H(l) 2.19", "H5–H(l) 2.21", "H25–H(l) 2.23"], "structure_Å": "Ti1 0.00 0.00 3.22; C2 2.06 0.54 3.80; H3 2.15 0.79 4.87; H4 2.41 1.42 3.22; H5 2.74 -0.30 3.58; C6 0.95 -0.14 1.02; H7 1.23 -0.97 1.69; H8 1.23 0.86 1.39; H9 2.16 -0.69 0.36; C10 -0.52 -2.35 2.87; H11 -0.76 -2.74 1.88; C12 0.77 -2.30 3.45; H13 1.70 -2.63 3.00; C14 0.65 -1.73 4.75; H15 1.46 -1.56 5.45; C16 -0.71 -1.43 4.96; H17 -1.14 -1.00 5.86; C18 -1.44 -1.81 3.79; H19 -2.51 -1.71 3.65; C20 -0.84 1.68 4.68; H21 -0.64 1.62 5.75; C22 -1.96 1.12 4.01; H23 -2.77 0.55 4.46; C24 -1.82 1.40 2.63; H25 -2.50 1.09 1.84; C26 -0.64 2.17 2.46; H27 -0.28 2.55 1.50; C28 -0.04 2.35 3.72; H29 0.86 2.91 3.93; Ti(s) 1.79 0.21 -1.18; Si(s) -0.54 -0.37 -0.13; H(l) 1.50 3.82 1.34; H(l) 4.08 -1.99 4.00; H(l) -4.60 0.34 1.82"}}, "notes": ["In RPBE the reactant lies above the free molecule at this structure, so barriers and rates from that state mean little there."], "doubts": ["The barrier to getting through the layer from the gas has no estimate here, and may be what limits this step."], "run_times": ["a search for a fragment's layers with the learned potential PET-MAD (216 atoms): 9,488 s on 16 vCPUs (AMD EPYC).", "anneals by molecular dynamics, and relaxations with a learned potential, and not DFT (146 atoms): 116 s on one shared H100.", "relaxations with a learned potential, and not DFT (146 atoms): 2 s on one shared H100.", "rev-vdW-DF2 relaxation of a slab in our DFT code, 5 runs (146 atoms): 328 to 700 s each on 16 vCPUs (AMD EPYC).", "rev-vdW-DF2 single point on a slab in our DFT code, with a search for lower electronic states, 4 runs (146 to 175 atoms): 39 to 496 s each on 16 vCPUs (AMD EPYC, Intel Xeon).", "a search for a fragment's poses with the learned potential PET-MAD (125 atoms): 930 s on 16 vCPUs (AMD EPYC).", "a search for a step's saddles with the learned potential PET-MAD, 2 runs (125 to 175 atoms): 4,407 to 5,199 s each on 16 vCPUs (AMD EPYC).", "a search for a fragment's poses among spectators with the learned potential PET-MAD (175 atoms): 1,884 s on 16 vCPUs (Intel Xeon).", "rev-vdW-DF2 search for a saddle and its ends in our DFT code, with the learned potential PET-MAD choosing the steps (175 atoms): 2,875 s on 16 vCPUs (Intel Xeon).", "r²SCAN+rVV10 single point on a slab in our DFT code, with a search for lower electronic states, 2 runs (146 to 175 atoms): 106 to 128 s each on 16 vCPUs (AMD EPYC).", "optB88-vdW single point on a slab in our DFT code, with a search for lower electronic states, 2 runs (146 to 175 atoms): 84 to 141 s each on 16 vCPUs (Intel Xeon).", "RPBE single point on a slab in our DFT code, with a search for lower electronic states, 2 runs (146 to 175 atoms): 31 to 68 s each on 16 vCPUs (AMD EPYC, Intel Xeon).", "rev-vdW-DF2 force constants of an adsorbate by finite differences in our DFT code, 5 runs (175 atoms): 879 to 2,111 s each on 16 vCPUs (AMD EPYC, Intel Xeon)."]}